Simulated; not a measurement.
{"formula": "BaSbS2F", "space_group": "P-1", "property": "one free layer's structure and bands, and the energy to peel it off the crystal", "method": {"name": "r²SCAN+rVV10, with HSE06 for the gap that is marked so", "program": "dft", "known_error": "In our tests its exfoliation energies lay within the wide scatter of measurements for three crystals and 35% under the one measurement for a fourth, the gaps of 11 monolayers were on average a fifth narrower than tunnelling spectra give on a substrate (which itself narrows them), and the ionisation energies of three dichalcogenides were within 0.15 eV of the usual values on a substrate, so that with the narrow gaps their affinities came out 0.4 to 0.6 eV too large, while wide-gap BN's ionisation energy was 1.5 eV too small. Those tests were all without HSE06."}, "notes": ["X lies along the layer's a, and Y along its b.", "Here k is in the reciprocal vectors of the layer's cell.", "The layer's other figures leave out spin–orbit coupling.", "The layer was relaxed with about 14 Å of vacuum between its images, keeping its symmetry, and wasn't tested for distortions or unstable vibrations. Its cell is converged to about 0.3% by its stress, with any steps made between relaxations in fixed cells.", "The space group and the ground state are the bulk crystal's, as are the sizes of the errors in the later notes, though their warnings about the method hold for the layer too.", "The remaining notes are on the crystal's structure and ground state.", "The gap in r²SCAN+rVV10 is typically 20 to 30% too narrow, by our tests."], "caution": "Some of these results are doubtful; see the notes after them.", "values": {"exfoliation_energy_meV_per_Å2": 20.7, "exfoliation_energy_meV_per_atom": 39, "layer_band_gap_eV": 2.27, "layer_gap_is_direct": false, "layer_least_direct_gap_eV": 2.4, "layer_valence_top_at": "a point near k = (0.17, 0.2)", "layer_conduction_bottom_at": "Y", "layer_band_gap_hse06_eV": 2.8, "layer_band_gap_with_spin_orbit_eV": 2.23, "layer_ionisation_energy_eV": 5.94, "layer_electron_affinity_eV": 3.68, "layer_magnetic_order": "none", "layer_thickness_between_outermost_nuclei_Å": 10.15, "layer_strain_when_freed_percent": {"least": -0.2, "greatest": 0.3}, "layer_spacing_in_the_crystal_Å": 13.37, "shortest_contact_between_layers_Å": 3.57}, "structure": {"free_layer": {"layer_group_in_its_standard_setting": "p2_1/b11", "cell": {"a": 6.044, "b": 6.204, "gamma": 90.0}, "columns": ["element", "x", "y", "height_Å"], "atoms": [["Ba", 0.248, 0.5036, -1.517], ["Ba", 0.748, 0.9964, -1.517], ["Ba", 0.252, 0.0036, 1.517], ["Ba", 0.752, 0.4964, 1.517], ["Sb", 0.2923, 0.9591, -4.989], ["Sb", 0.7923, 0.5409, -4.989], ["Sb", 0.2077, 0.4591, 4.989], ["Sb", 0.7077, 0.0409, 4.989], ["S", 0.2097, 0.5673, -5.077], ["S", 0.7097, 0.9327, -5.077], ["S", 0.2486, 0.007, -2.653], ["S", 0.7486, 0.493, -2.653], ["S", 0.2514, 0.507, 2.653], ["S", 0.7514, 0.993, 2.653], ["S", 0.2903, 0.0673, 5.077], ["S", 0.7903, 0.4327, 5.077], ["F", 0.0002, 0.2483, -0.019], ["F", 0.5002, 0.2516, -0.019], ["F", 0.4998, 0.7484, 0.019], ["F", 0.9998, 0.7517, 0.019]], "relaxed_in": "r²SCAN+rVV10"}, "bulk_crystal": {"cell": {"a": 6.045, "b": 6.194, "c": 13.457, "alpha": 85.16, "beta": 85.74, "gamma": 89.75}, "sites": [["Ba", "2i", 0.2292, 0.4756, 0.114], ["Ba", "2i", 0.2707, 0.0167, 0.8872], ["Sb", "2i", 0.2359, 0.9694, 0.373], ["Sb", "2i", 0.2686, 0.6163, 0.6259], ["S", "2i", 0.1485, 0.361, 0.3804], ["S", "2i", 0.2156, 0.9569, 0.1981], ["S", "2i", 0.2841, 0.5282, 0.8001], ["S", "2i", 0.3454, 1.012, 0.628], ["F", "2i", -0.0001, 0.7504, 0.0013], ["F", "2i", 0.4999, 0.2532, 0.9983]], "relaxed_in": "r²SCAN+rVV10", "starting_structure": "a guess, made by putting other elements into another crystal's structure, and relaxing or resizing it with learned potentials"}}, "ground_state": {"method": "r²SCAN+rVV10", "program": "dft", "energy_above_hull_meV_per_atom": 0, "magnetic_order": "none"}, "notes_on_the_results": {"notes": ["Where the edges lie is less sure than the gap, since other valleys may come close.", "In HSE06, by the DFT code, at the same positions and without spin–orbit coupling, the layer's gap is 2.80 eV, direct or nearly so. The crystal's gap in HSE06 is 2.48 eV.", "In the DFT code's r²SCAN+rVV10, the layer's gap is 2.23 eV with spin–orbit coupling and 2.27 eV without.", "The shortest contact between the crystal's layers is Sb–S, which may be partly a chemical bond, unlike those in the van der Waals crystals of our tests."]}, "run_times": {"this_property": ["r²SCAN+rVV10 single point, 11 runs (20 atoms): from 8 s (32 k-points) to 18 s (16 k-points, cell with vacuum) on 16 vCPUs (AMD EPYC), summing to 2.0 min.", "r²SCAN+rVV10 single point, 2 runs (20 atoms, cell with vacuum): 29 s (12 k-points) and 36 s (16 k-points) on 4 vCPUs (AMD EPYC).", "r²SCAN+rVV10 relaxation in a fixed cell, 5 runs (20 atoms, 16 k-points, cell with vacuum): from 11 s (5 steps) to 23 s (7 steps) on 16 vCPUs (AMD EPYC), summing to 82 s.", "r²SCAN+rVV10 single point with band energies, 10 runs (20 atoms, cell with vacuum): from 13 s (12 k-points, bands at 35 k-points) to 23 s (16 k-points, bands at 43 k-points) on 16 vCPUs (AMD EPYC), summing to 3.1 min.", "HSE06 single point with band energies, 2 runs (20 atoms, bands at 5 k-points): 34 s (24 k-points) and 43 s (12 k-points, cell with vacuum) on 32 vCPUs (AMD EPYC).", "r²SCAN+rVV10+SOC single point with band energies (20 atoms, 12 k-points, bands at 16 k-points, cell with vacuum): 37 s on 16 vCPUs (AMD EPYC).", "Together these used 2.6 vCPU-hours."]}}